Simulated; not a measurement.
{"material": "amorphous Zn₅₃Sn₃₀Si₁₇ oxide", "family": "amorphous oxide semiconductors", "design": {"base": "Zn", "second": "Si", "second_percent": 17, "third": "Sn", "third_percent": 30, "fourth": null, "fourth_percent": 0}, "nominal_atomic_percent": {"O": 59.51, "Si": 6.88, "Sn": 12.15, "Zn": 21.46}, "method": "One cell of this glass, which learned potentials quenched from the melt and DFT then relaxed. One cell's values scatter about the glass's. Springs kept the hot anions from pairing. So fast a quench leaves more disorder than a real glass has, and the composition may really crystallise or unmix. VASP then calculated the cells in r²SCAN+rVV10 at one k-point, without spin. A cell counts as relaxed if no force is over 0.15 eV/Å. A learned potential proposes how the ions follow a strain or a field, and directions in which it slides are pinned. That can leave one cell's modulus a fifth too high. The moduli are Voigt's averages, an upper bound. Neighbours are counted within 1.32 times the cation's usual distance to its three nearest anions, and their means are over the cations. The mean bond length averages each kind of bond's median. The formation energy is from the elements' crystals and molecules, whose runs had their own cutoff and k-meshes, with no correction. The electrons' responses are plain r²SCAN's. ε∞ is from our DFT code, by perturbation theory on a 3×3×3 mesh, with the cells as VASP had relaxed them. The ions' part of κ is VASP's, with Born charges from a finite field at one k-point. The spectrum is VASP's, of independent electrons on a 3×3×3 mesh, with the empty bands raised by HSE06's shift. Tauc's line is fitted where α is 30,000 to 200,000 per cm, and no gap is given where it ends well below the cells' lowest transitions. The index is at 633 nm, from our DFT code's ε∞, with that spectrum's dispersion.", "check_against_measurements": {"summary": "Against measurements on dense films and bulk glasses of oxides and oxynitrides, this method's mean error, and its root-mean-square error in a change, were: density 1% low and 5% (45 cases); Young's modulus 18% low and 21% (29 cases); index 1% high and 3% (34 cases); dielectric constant κ 3% low and 37% (76 cases); Tauc gap 13% low and 23% (31 cases, and 1 with no value). Over amorphous materials of all sorts, they were 1% high and 2% for 50 bond lengths, and 1% high and 13% for 53 coordination numbers. No formation energy or thermal conductivity was compared. Those cases had ε∞ from VASP's finite field at one k-point, so the index and κ with our DFT code's ε∞ haven't been compared with measurements.", "properties": {"density": {"bar": "met", "least_change_taken_as_resolved": "12%"}, "Young's modulus": {"bar": "missed, with an error in a change of 21% (23% among films), against a bar of 11% and 64% for predicting no change", "least_change_taken_as_resolved": "26%"}, "refractive index": {"bar": "missed, with an error in a change of 4.1% among films, against a bar of 3.5% and 19% for predicting no change", "least_change_taken_as_resolved": "7%"}, "dielectric constant κ": {"bar": "missed, with an error in a change of 37% (45% among films), against a bar of 15% and 90% for predicting no change", "least_change_taken_as_resolved": "57%"}, "mean bond length": {"bar": "missed, with an error in a change of 2.7% among films, against a bar of 2% and 22% for predicting no change", "least_change_taken_as_resolved": "4%"}, "mean coordination number": {"bar": "missed, with an error in a change of 13% (15% among films), against a bar of 10% and 69% for predicting no change", "least_change_taken_as_resolved": "17%"}}}, "atoms_in_the_cell": {"O": 59, "Si": 7, "Sn": 12, "Zn": 21}, "density_g_per_cm3": 5.297, "youngs_modulus_gpa": 106.14, "mean_coordination": 4.775, "mean_bond_length_angstrom": 1.971, "formation_energy_ev_per_atom": -1.924, "static_dielectric_constant": 11.287, "refractive_index": 1.952, "bulk_modulus_gpa": 84.543, "shear_modulus_gpa": 41.115, "electronic_dielectric_constant": 3.673, "hse06_gap_between_levels_at_gamma_ev": 2.924, "failures": [], "structure_from_the_learned_potential": {"cubic_cell_side_angstrom": 10.74, "positions_angstrom": {"O": [[9.221, 5.457, 10.389], [2.999, 7.002, 1.413], [7.45, 10.59, 7.116], [2.694, 7.341, 6.416], [8.264, 7.006, 3.242], [3.821, 3.631, 5.522], [5.974, 8.235, 4.006], [10.516, 0.452, 8.745], [10.109, 8.381, 9.248], [1.027, 5.231, 1.793], [7.028, 10.094, 10.146], [9.763, 2.853, 9.999], [3.546, 4.886, 2.929], [6.338, 10.469, 2.114], [5.676, 5.534, 6.268], [6.177, 7.578, 0.94], [2.65, 9.926, 5.969], [6.651, 4.796, 8.958], [6.836, 4.713, 1.252], [10.608, 0.98, 6.028], [7.867, 10.439, 4.507], [2.833, 0.989, 3.977], [4.858, 10.127, 8.553], [8.817, 8.954, 1.411], [0.468, 4.495, 7.663], [4.069, 9.695, 0.402], [6.631, 1.986, 9.892], [7.827, 1.873, 2.388], [10.447, 1.171, 2.71], [2.216, 9.922, 8.557], [10.713, 7.791, 5.985], [4.28, 4.633, 10.72], [6.734, 1.986, 5.355], [7.172, 4.704, 4.309], [1.586, 6.231, 9.33], [4.189, 7.519, 9.14], [1.113, 9.42, 0.91], [9.444, 0.455, 0.341], [10.196, 4.864, 5.289], [5.081, 2.67, 3.186], [1.763, 6.516, 3.838], [9.215, 2.516, 4.547], [4.772, 2.586, 7.753], [1.16, 1.38, 10.672], [8.581, 5.525, 7.404], [1.637, 3.784, 10.031], [5.362, 8.175, 6.798], [3.004, 9.116, 3.641], [9.626, 3.778, 2.351], [3.648, 2.047, 10.135], [2.457, 2.765, 1.688], [7.774, 7.693, 6.005], [2.058, 2.243, 7.029], [5.033, 10.612, 4.879], [7.08, 7.553, 9.249], [3.076, 4.538, 7.854], [0.03, 9.042, 3.705], [1.328, 3.375, 4.384], [8.982, 2.861, 7.061]], "Si": [[10.357, 1.355, 10.059], [1.664, 4.743, 8.718], [9.309, 2.274, 2.949], [3.434, 10.406, 4.577], [3.432, 3.097, 7.03], [2.354, 5.934, 2.428], [2.29, 2.532, 0.149]], "Sn": [[7.108, 8.568, 2.377], [3.596, 8.767, 7.601], [1.555, 8.217, 4.861], [5.523, 8.735, 10.139], [10.361, 10.077, 2.0], [5.299, 3.396, 9.559], [8.547, 1.128, 5.982], [3.066, 2.902, 3.561], [6.563, 9.334, 5.697], [6.346, 1.067, 3.596], [6.852, 6.543, 7.571], [0.216, 3.017, 6.045]], "Zn": [[6.68, 6.537, 4.606], [10.324, 6.152, 6.798], [5.767, 3.652, 5.129], [8.079, 5.083, 2.604], [0.243, 4.815, 3.553], [3.503, 0.178, 9.785], [10.424, 4.239, 0.584], [8.617, 9.114, 10.028], [8.658, 4.025, 8.816], [2.869, 8.96, 1.656], [3.354, 6.316, 10.374], [5.1, 4.437, 1.825], [7.243, 5.991, 10.629], [8.366, 4.278, 5.751], [1.17, 0.354, 7.318], [0.753, 9.551, 9.742], [10.468, 6.701, 9.842], [7.412, 0.875, 0.657], [3.841, 5.888, 6.289], [9.333, 7.93, 4.611], [6.457, 0.557, 8.595]]}}, "structure_relaxed_by_dft": {"cubic_cell_side_angstrom": 10.727, "positions_angstrom": {"O": [[9.194, 5.45, 10.386], [3.014, 7.006, 1.425], [7.452, 10.568, 7.108], [2.704, 7.318, 6.394], [8.263, 6.992, 3.236], [3.796, 3.668, 5.525], [5.963, 8.212, 4.007], [10.501, 0.454, 8.713], [10.086, 8.36, 9.208], [1.021, 5.247, 1.779], [7.017, 10.097, 10.134], [9.744, 2.851, 9.986], [3.537, 4.882, 2.932], [6.325, 10.454, 2.116], [5.666, 5.521, 6.253], [6.164, 7.568, 0.945], [2.649, 9.906, 5.968], [6.622, 4.814, 8.942], [6.822, 4.703, 1.243], [10.61, 0.964, 6.002], [7.866, 10.419, 4.493], [2.837, 1.0, 3.997], [4.848, 10.117, 8.533], [8.803, 8.941, 1.408], [0.47, 4.488, 7.654], [4.074, 9.704, 0.405], [6.63, 2.0, 9.875], [7.82, 1.87, 2.388], [10.447, 1.174, 2.691], [2.21, 9.886, 8.544], [10.706, 7.797, 6.0], [4.256, 4.613, 10.715], [6.726, 1.971, 5.358], [7.168, 4.677, 4.296], [1.59, 6.24, 9.322], [4.194, 7.506, 9.138], [1.111, 9.4, 0.9], [9.431, 0.443, 0.33], [10.181, 4.864, 5.286], [5.072, 2.667, 3.19], [1.755, 6.507, 3.843], [9.206, 2.506, 4.546], [4.782, 2.584, 7.728], [1.155, 1.381, 10.65], [8.566, 5.517, 7.399], [1.619, 3.791, 10.031], [5.37, 8.161, 6.802], [2.994, 9.115, 3.635], [9.623, 3.778, 2.355], [3.637, 2.053, 10.101], [2.454, 2.754, 1.688], [7.773, 7.676, 5.996], [2.058, 2.229, 7.021], [5.036, 10.588, 4.882], [7.079, 7.565, 9.234], [3.075, 4.527, 7.866], [0.029, 9.03, 3.7], [1.32, 3.374, 4.374], [8.977, 2.845, 7.056]], "Si": [[10.34, 1.351, 10.034], [1.658, 4.747, 8.715], [9.306, 2.273, 2.946], [3.436, 10.394, 4.58], [3.426, 3.095, 7.031], [2.352, 5.937, 2.427], [2.285, 2.534, 0.145]], "Sn": [[7.101, 8.557, 2.383], [3.596, 8.734, 7.595], [1.554, 8.21, 4.863], [5.522, 8.735, 10.13], [10.351, 10.061, 1.994], [5.293, 3.402, 9.541], [8.549, 1.116, 5.978], [3.06, 2.905, 3.56], [6.568, 9.313, 5.692], [6.334, 1.07, 3.592], [6.835, 6.537, 7.565], [0.217, 3.009, 6.034]], "Zn": [[6.666, 6.506, 4.588], [10.312, 6.152, 6.802], [5.768, 3.644, 5.162], [8.073, 5.072, 2.592], [0.241, 4.83, 3.554], [3.483, 0.182, 9.761], [10.411, 4.23, 0.585], [8.603, 9.111, 9.994], [8.644, 4.023, 8.81], [2.87, 8.966, 1.653], [3.353, 6.309, 10.375], [5.091, 4.431, 1.831], [7.231, 6.005, 10.622], [8.353, 4.279, 5.749], [1.179, 0.332, 7.293], [0.741, 9.526, 9.719], [10.453, 6.695, 9.855], [7.403, 0.891, 0.652], [3.808, 5.828, 6.225], [9.329, 7.915, 4.614], [6.449, 0.559, 8.578]]}}, "run_times": ["r²SCAN response to a field in our DFT code, 4 runs (99 to 101 atoms): 25 to 33 s each on one H100."]}